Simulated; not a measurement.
{"formula": "CaNiRhP2", "space_group": "I-4m2", "property": "magnetic moments under pressure", "method": {"name": "r²SCAN, from cells of slightly less and more volume with the shape and atoms relaxed, at 0 K", "program": "dft", "known_error": "In our tests of r²SCAN on three strongly magnetic metals, the net moment's fall with pressure was within 12% of the measured one in two of them, but three times too small in YFe₂, and in 29 crystals whose d ln m/d ln V was 1 or more, another meta-GGA found no magnetic order in half, and typically differed by a factor of two in the rest."}, "caution": "The crystal's structure or ground state is in some doubt; see the notes after the results.", "values": {"log_moment_slope_with_log_volume": 5.67, "hydrostatic_bulk_modulus_GPa": 133}, "structure": {"cell": {"a": 3.942, "c": 9.593}, "sites": [["Ca", "2a", 0, 0, 0], ["Ni", "2c", 0, 0.5, 0.25], ["Rh", "2d", 0, 0.5, 0.75], ["P", "4e", 0, 0, 0.3827]], "relaxed_in": "r²SCAN", "starting_structure": "a calculated one from the Open Quantum Materials Database"}, "ground_state": {"method": "r²SCAN", "program": "dft", "energy_above_hull_meV_per_atom": 58, "magnetic_order": "antiferromagnetic", "kind_of_order_is_decided_in_this_method": false}, "notes_on_the_results": {"notes": ["With 2% less and more volume (steps of 0.02 in ln V), and the shape and atoms relaxed, in the same magnetic order, the pressure changes by +2.81 and −2.52 GPa, which is a bulk modulus of 133 GPa. Each 1% of volume changes a by 0.35% and c by 0.30%.", "The integral of the spin density's size, which is 0.14 μB per atom, changes by −11.44% when squeezed and by +11.25% when stretched, so d ln m/d ln V is 5.67.", "The remaining notes are on the crystal's structure and ground state.", "The magnetic order is undecided, since the lowest states are too close to rank with confidence. DFT often gives a metal weak moments that the real one lacks, so this one's may not be real."]}, "run_times": {"this_property": ["r²SCAN relaxation in a fixed cell, 7 runs (10 atoms, 588 k-points, spin-polarised): from 14 s (2 steps) to 71 s (3 steps) on 16 vCPUs, summing to 3.6 min."]}}